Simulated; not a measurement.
{"property": "binding energies and charge levels of a defect pair", "host": "rutile GeO₂", "formula": "GeO2", "space_group": "P4_2/mnm", "defect": "a vacancy of O next to an interstitial H", "symbol": "v_O–H_i", "method": "The defects' values and the gaps are calculated by DFT, and not measured. The main ones are the hybrid HSE06's, with PBE0's and r²SCAN's beside them where those were obtained. The program is the DFT code, a plane-wave PAW code, at 420 eV, with one mean-value k-point in each supercell. In every functional the cell is held at r²SCAN's lattice, and the host's sites and the distances between them are r²SCAN's. At each charge r²SCAN relaxed many starts in the small cell (sites, bonds made or broken, spins and random moves), and the best of those in the main cell. HSE06 then relaxed the best few at the charges that might be stable, with further starts where a carrier might settle on one atom. PBE0, whose gap is wider, relaxed HSE06's lowest states again. Charged cells have Kumagai and Oba's correction (Phys. Rev. B 89, 195205), by our own code, with the static permittivity. Band edges are the perfect crystal's in the same functional, a hybrid's from a coarse mesh plus r²SCAN's change to a fine one, and they aren't shifted to the measured gap. As a check of the size, r²SCAN's lowest structures were relaxed again in the large cell. There is no spin–orbit coupling, dispersion term or vibrational energy. Each run's spin is collinear and fixed. Open shells with no net spin were tried only on dangling bonds in a covalent crystal, or where some moments had turned over by themselves. Holes on separate anions were mostly tried only with parallel spins, so their net spin is undecided.", "known_error": "Against 60 measured levels of pairs, most of them in Si and none a deep one in an oxide, this method's HSE06 missed by 0.09 eV on average and by at most 0.42, so close levels or spins may be in the wrong order, and 14 of the 60 came out metastable or at or beyond a band's edge. Against 18 measured binding energies HSE06 missed by 0.21 eV on average and by at most 0.74, nearly always binding too strongly. Other functionals' values weren't checked against measurements. Levels in wide-gap oxides and nitrides are probably less sure, since they move with the share of exact exchange. The large cell moved about 95% of r²SCAN's levels and bindings by 0.09 eV or less, though it tends to move a layered host's further. Searching 61 defects again, with three times the random moves, found a lower state in HSE06 for 5 of them, by 0.2 to 0.5 eV, and at 7 of 183 stable charges.", "definitions": "The two parts are nearest neighbours of their kinds of site, and an interstitial lies beside its partner or on an atom beside it. A binding energy is the separate parts' energy less the pair's, so it's positive where they attract. At a fixed charge the parts share it in the cheapest way that their counted states allow, which may leave a hole (h⁺) or an electron (e⁻) to the crystal. At a given Fermi level each has its own stable charge, and electrons come and go at that level. A neutral defect is the lowest of its neutral state and its charged ones with their carriers given to the crystal, at the band's edge or self-trapped. Each charge has the lowest sites, shape and spin that were found for it, so a level may join states on unlike sites. Levels are thermodynamic. Stable charges, structures and unlabelled values are HSE06's. A level at or just beyond an edge is of a localised state, and may lie inside the real gap, above all where HSE06's is too narrow. Another functional's values are for the same charges, from its own valence band, and may lie outside its own gap. They're left out where no such state was obtained in it, or its lowest isn't counted. A state isn't counted if a carrier has over 30% of its weight spread on the far half of the atoms, so shallow, hydrogen-like levels are missing, and such a donor or acceptor shows as charged across the gap. Nor is one in which the host breaks down at an extreme charge, by joining its anions with more holes than the parts bring or by further atoms leaving their sites, though most that have a milder charge's shape do count, as do most pairs with v_O at +2. Such states weren't searched in full. A state's energy is its cell's less the perfect cell's, with its electrons exchanged at the valence band's top and no reservoir for its atoms. Its nearest atoms are in Å from its middle. An atom's moment is the spin in its share of the cell, which can be a neighbour's dangling bond's. A small v is a vacancy.", "band_gap_eV": {"HSE06": 3.74, "PBE0": 4.47, "r2SCAN": 2.52}, "binding_energies": {"at_fixed_charge": [{"reaction": "v_O(+2) + H_i(+1) → v_O–H_i(+3)", "binding_eV": {"HSE06": -0.5, "PBE0": -0.49, "r2SCAN": -0.5, "r2SCAN_in_the_large_cell": -0.52}}, {"reaction": "v_O(0) + H_i(+1) → v_O–H_i(+1)", "binding_eV": {"HSE06": 1.32, "PBE0": 1.32, "r2SCAN": 1.35, "r2SCAN_in_the_large_cell": 1.34}}], "by_fermi_level_in_HSE06": [{"fermi_level": "the valence band's top", "reaction": "v_O(+2) + H_i(+1) → v_O–H_i(+3)", "binding_eV": {"HSE06": -0.5}}, {"fermi_level": "mid-gap", "reaction": "v_O(+2) + H_i(+1) + 2 e⁻ → v_O–H_i(+1)", "binding_eV": {"HSE06": -0.2}}, {"fermi_level": "the conduction band's bottom", "reaction": "v_O(0) + H_i(+1) → v_O–H_i(+1)", "binding_eV": {"HSE06": 1.32}}], "between_neutral_defects_in_HSE06": {"binding_eV": {"HSE06": 1.32}, "with_their_carriers_in_the_crystal": ["v_O–H_i(+1)", "H_i(+1)"]}}, "stable_charges_in_HSE06": [3, 1], "charge_transition_levels": [{"transition": "(+3/+1)", "above_valence_band_eV": {"HSE06": 1.72, "PBE0": 2.11, "r2SCAN": 0.71, "r2SCAN_in_the_large_cell": 0.74}, "below_conduction_band_in_HSE06_eV": 2.02}], "levels_of_metastable_charges_between": [{"transition": "(+3/+2)", "above_valence_band_eV": {"HSE06": 2.5, "r2SCAN": 1.44}, "below_conduction_band_in_HSE06_eV": 1.24}, {"transition": "(+2/+1)", "above_valence_band_eV": {"HSE06": 0.95, "r2SCAN": -0.02}, "below_conduction_band_in_HSE06_eV": 2.79}], "levels_at_or_just_beyond_an_edge_in_HSE06": [{"transition": "(+1/-1)", "above_valence_band_eV": {"HSE06": 4.02, "r2SCAN": 3.03}, "below_conduction_band_in_HSE06_eV": -0.28}], "parts_alone": {"v_O": {"stable_charges_in_HSE06": [2, 0], "charge_transition_levels": [{"transition": "(+2/0)", "above_valence_band_eV": {"HSE06": 2.63, "PBE0": 3.02, "r2SCAN": 1.64, "r2SCAN_in_the_large_cell": 1.67}, "below_conduction_band_in_HSE06_eV": 1.11}], "levels_of_metastable_charges_between": [{"transition": "(+2/+1)", "above_valence_band_eV": {"HSE06": 2.74, "PBE0": 3.14, "r2SCAN": 1.69, "r2SCAN_in_the_large_cell": 1.75}, "below_conduction_band_in_HSE06_eV": 1.0}, {"transition": "(+1/0)", "above_valence_band_eV": {"HSE06": 2.52, "PBE0": 2.9, "r2SCAN": 1.58, "r2SCAN_in_the_large_cell": 1.6}, "below_conduction_band_in_HSE06_eV": 1.22}]}, "H_i": {"stable_charges_in_HSE06": [1], "charge_transition_levels": []}}, "states": [{"method": "HSE06", "charge": 3, "stable_for_fermi_levels_eV": [0.0, 1.72], "net_spin_μB": 0, "structure": "One H lies between the sites, with 1 O at 0.99 Å. A 3-fold site of O is empty, 2.22 Å from the H.", "energy_eV": {"HSE06": 546.693}, "of_which_Kumagai_Oba_correction_eV": 1.031, "nearest_atoms": ["H 0.59 -0.60 0.73", "O -0.03 -1.36 0.67", "O 1.48 0.98 0.65", "Ge -1.56 -0.36 -2.32", "O 2.10 -1.12 2.13", "Ge -1.71 -0.28 0.89", "Ge 0.92 2.12 -0.73", "O 2.12 -1.14 -0.72", "O -2.14 -0.95 -0.71", "O -0.66 0.58 2.15", "Ge 0.80 -2.51 -0.79", "Ge 0.82 -2.52 2.22", "Ge 3.04 -0.29 0.70", "O -0.13 2.72 0.66", "O 1.53 1.05 -2.11", "O -0.13 2.73 -2.11", "O -2.74 1.08 -2.15", "O -0.09 -1.55 -2.16"], "next_state_found": {"method": "HSE06", "higher_by_eV": {"HSE06": 0.05}, "net_spin_μB": 0, "structure": "One H lies between the sites, with 1 O at 0.98 Å. A 3-fold site of O is empty, 3.09 Å from the H."}}, {"method": "HSE06", "charge": 2, "stable_for_fermi_levels_eV": null, "net_spin_μB": 1, "structure": "One H lies between the sites, with 1 O at 0.98 Å. A 3-fold site of O is empty, 3.12 Å from the H. Its largest moments, in μB, are 0.32 on Ge, 0.13 on Ge and 0.10 on O.", "energy_eV": {"HSE06": 549.189}, "of_which_Kumagai_Oba_correction_eV": 0.461}, {"method": "HSE06", "charge": 1, "stable_for_fermi_levels_eV": [1.72, 3.74], "net_spin_μB": 0, "structure": "One H lies on a 3-fold site of O, with 2 Ge at 1.84 to 1.86 Å.", "energy_eV": {"HSE06": 550.134}, "of_which_Kumagai_Oba_correction_eV": 0.084, "nearest_atoms": ["H -0.05 0.05 0.00", "Ge -0.85 0.85 -1.46", "Ge -0.85 0.85 1.47", "Ge 1.55 -1.55 0.00", "O -1.66 1.66 0.00", "O 0.55 2.13 -1.42", "O -2.13 -0.55 -1.42", "O 0.54 2.12 1.42", "O -2.12 -0.54 1.42", "O 0.53 -2.21 1.40", "O 2.21 -0.53 1.40", "O 0.53 -2.21 -1.39", "O 2.21 -0.53 -1.39"]}, {"method": "HSE06", "charge": 0, "stable_for_fermi_levels_eV": null, "net_spin_μB": 1, "structure": "One H lies between the sites, with 1 Ge at 1.59 Å. A 3-fold site of O is empty, 0.36 Å from the H. Its largest moments, in μB, are 0.36 on Ge and 0.12 on H.", "energy_eV": {"HSE06": 554.258}, "of_which_Kumagai_Oba_correction_eV": 0}, {"method": "HSE06", "charge": -1, "stable_for_fermi_levels_eV": null, "net_spin_μB": 0, "structure": "One H lies between the sites, with 1 Ge at 1.49 Å. A 3-fold site of O is empty, 0.52 Å from the H.", "energy_eV": {"HSE06": 558.169}, "of_which_Kumagai_Oba_correction_eV": 0.165}], "search": {"charges_tried": [-1, 0, 1, 2, 3], "r2SCAN_relaxations_in_the_small_cell": 318, "r2SCAN_relaxations_in_the_main_cell": 35, "HSE06_relaxations": 9}, "host_crystal": {"lattice": "relaxed in r²SCAN", "primitive_cell_Å": ["0.0000 0.0000 2.8698", "4.4105 0.0000 0.0000", "0.0000 4.4105 0.0000"], "atoms_Å": ["Ge 0.0000 0.0000 0.0000", "Ge 2.2052 2.2052 1.4349", "O 1.3496 1.3496 0.0000", "O 3.0609 3.0609 0.0000", "O 0.8556 3.5549 1.4349", "O 3.5549 0.8556 1.4349"], "static_permittivity_in_r2SCAN_xx_yy_zz": [14.1, 14.1, 10.4], "supercells": {"small": {"atoms": 84, "nearest_image_Å": 9.7}, "main": {"atoms": 144, "nearest_image_Å": 12.3, "matrix": [[3, 0, 2], [-3, 2, 0], [-3, 0, 2]], "k_point": [0.23, -0.23, 0.25]}, "large": {"atoms": 360, "nearest_image_Å": 16.4}}}, "notes_on_the_results": {"notes_with_values_in_HSE06_unless_they_name_another_method": ["v_O–H_i(+1) is simply that atom on the vacancy's site."]}, "run_times": ["search of many r²SCAN relaxations, four at a time, in the small cell, 10 runs (83 to 85 atoms): 782 to 1,295 s each on 16 vCPUs (AMD EPYC, Intel Xeon).", "r²SCAN relaxation, in the main cell, 36 runs: 38 to 308 s each on 8 vCPUs (AMD EPYC).", "HSE06 band edges, in the primitive cell (6 atoms): 9 s on 32 vCPUs (AMD EPYC).", "r²SCAN band edges, in the primitive cell, 2 runs (6 atoms): 5 to 11 s each on 32 vCPUs (AMD EPYC).", "HSE06 relaxation, in the main cell, 10 runs: 5 to 12 s each on one H100.", "r²SCAN relaxation, in the large cell, 3 runs: 5 to 8 s each on one H100.", "PBE0 relaxation, in the main cell, 3 runs: 5 to 6 s each on one H100.", "PBE0 band edges, in the primitive cell (6 atoms): 12 s on 32 vCPUs (AMD EPYC)."]}